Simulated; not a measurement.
{"formula": "C10H23NO4", "space_group": "P-1", "property": "Bader charges", "method": {"name": "r²SCAN+rVV10, with Bader's analysis of the density", "program": "our DFT code", "known_error": "In our tests on over 100 crystals, our DFT code's and VASP's mean charges of an element differed by 0.01 e in the median, and by about 0.3 e at most, in perchlorates, where our DFT code's match a calculation with all the electrons."}, "notes": ["Sites are numbered by element in the order of the structure's list, and are given only where an element's atoms differ by 0.05 e or more.", "A Bader charge is not an oxidation state: in a salt it's usually smaller, and in an alloy it also counts how the atoms share the space.", "Our own script averages the atoms' charges, and gives any maximum of the density on a bond between two like atoms of a non-metal or metalloid to those atoms.", "The remaining notes are on the crystal's structure and ground state.", "In a crystal of molecules, the gap in r²SCAN+rVV10 was typically 35 to 45% narrower than by G₀W₀ in our tests."], "values": {"mean_charges_e": {"C": 0.06, "H": 0.24, "O": -1.29, "N": -1.03}, "charges_of_unlike_sites_e": {"C1": 0.23, "C2": 0.22, "C3": -0.06, "C4": -0.05, "C5": 0.22, "C6": -0.02, "C7": 0.23, "C8": -0.04, "C9": -0.04, "C10": -0.04, "H1": 0.09, "H2": 0.04, "H3": 0.61, "H4": 0.05, "H5": 0.13, "H6": 0.1, "H7": 0.09, "H8": 0.06, "H9": 0.09, "H10": 0.64, "H11": 0.6, "H12": 0.09, "H13": 0.05, "H14": 0.1, "H15": 0.62, "H16": 0.56, "H17": 0.63, "H18": 0.12, "H19": 0.04, "H20": 0.06, "H21": 0.62, "H22": 0.09, "H23": 0.09}, "mean_basin_volumes_Å3": {"C": 10.0, "H": 4.5, "O": 17.6, "N": 7.3}}, "structure": {"cell": {"a": 6.2, "b": 7.812, "c": 11.969, "alpha": 80.99, "beta": 84.3, "gamma": 84.71}, "sites": [["C", "2i", 0.0207, 0.1415, 0.2715], ["C", "2i", 0.1246, 0.6847, 0.8945], ["C", "2i", 0.1514, 0.6761, 0.5052], ["C", "2i", 0.204, 0.7178, 0.3891], ["C", "2i", 0.256, 0.6131, 0.7064], ["C", "2i", 0.3082, 0.67, 0.582], ["C", "2i", 0.353, 0.8808, 0.7703], ["C", "2i", 0.4151, 0.7554, 0.3484], ["C", "2i", 0.4275, 0.2498, 0.5758], ["C", "2i", 0.4806, 0.2927, 0.4599], ["H", "2i", -0.0121, 0.6055, 0.8988], ["H", "2i", -0.0117, 0.6422, 0.5368], ["H", "2i", 0.0295, 0.8313, 0.1177], ["H", "2i", 0.0198, 0.9218, 0.6423], ["H", "2i", 0.0816, 0.0465, 0.2161], ["H", "2i", 0.0838, 0.792, 0.9426], ["H", "2i", 0.0834, 0.7186, 0.3292], ["H", "2i", 0.1414, 0.2349, 0.27], ["H", "2i", 0.1269, 0.5242, 0.7223], ["H", "2i", 0.1821, 0.2685, 0.8882], ["H", "2i", 0.1862, 0.5836, 0.1527], ["H", "2i", 0.2668, 0.6062, 0.9252], ["H", "2i", 0.2621, 0.2243, 0.6081], ["H", "2i", 0.2882, 0.9876, 0.8154], ["H", "2i", 0.3042, 0.0707, 0.0239], ["H", "2i", 0.3566, 0.3354, 0.0218], ["H", "2i", 0.3887, 0.8717, 0.0487], ["H", "2i", 0.3993, 0.5493, 0.7459], ["H", "2i", 0.3569, 0.3031, 0.4006], ["H", "2i", 0.4018, 0.9298, 0.6823], ["H", "2i", 0.4306, 0.5928, 0.1086], ["H", "2i", 0.4569, 0.7849, 0.2576], ["H", "2i", 0.4887, 0.8081, 0.8119], ["O", "2i", 0.0579, 0.2601, 0.8409], ["O", "2i", 0.2606, 0.9551, 0.0613], ["O", "2i", 0.321, 0.5091, 0.1447], ["O", "2i", 0.3896, 0.2715, 0.9582], ["N", "2i", 0.1782, 0.7608, 0.7735]], "relaxed_in": "r²SCAN+rVV10", "starting_structure": "a measured one from the Crystallography Open Database"}, "ground_state": {"method": "r²SCAN+rVV10", "program": "our DFT code", "energy_above_hull_meV_per_atom": 107, "magnetic_order": "none"}, "notes_on_the_results": {"notes": ["The remaining notes are on the crystal's structure and ground state.", "Its volume ends 6% smaller than in the measured structure from which it began. The calculation leaves out thermal and zero-point expansion."]}, "run_times": {"this_property": ["Our DFT code, r²SCAN+rVV10 single point with Bader charges (76 atoms, 80 k-points): 31 s on 16 vCPUs (AMD EPYC)."]}}